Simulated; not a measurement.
{"formula": "Ni2AuGa2", "space_group": "P4/mbm", "property": "optical response and colour of a metal", "method": {"name": "r²SCAN", "program": "dft", "known_error": "In our tests on 21 metals, its reflectance near 633 nm missed the measured one by 4 percentage points in the median, but by 19 to 28 in copper, TiN and AuAl₂, and in an earlier test by 38 in VN."}, "notes": ["The spectrum is that of independent particles, without local fields or spin–orbit coupling. The free electrons' damping isn't calculated, but taken as 0.1 eV. The transitions between bands are smeared by 0.1 eV, and their lifetimes, which would smooth peaks and dips, are left out.", "A reflectance is a flat surface's at normal incidence, and the colour is that of its mirror reflection in daylight. They and ε are means over polarisations. The film is free-standing and has that mean ε, and the sunlight is AM1.5G. The sphere is far smaller than the wavelength, and a value for a range is a mean over photon energy.", "r²SCAN puts the filled d bands of Au too high, so any transitions from them begin too low, in a true metal by some tenths of an eV.", "The lowest plasmon is taken as the first energy at which ε₁ rises through zero with an ε₂ under 2, or under 5 if that zero is sharp. The strongest peak of energy loss can lie far higher. Over 8 eV ε₁ often grazes zero, so the plasmon can be many eV wide, and another zero could have counted. Its energy hasn't been tested against measurement."], "structure": {"cell": {"a": 6.912, "c": 2.793}, "sites": [["Ni", "4g", 0.1466, 0.6466, 0], ["Au", "2b", 0, 0, 0.5], ["Ga", "4h", 0.3545, 0.8545, 0.5]], "relaxed_in": "r²SCAN", "starting_structure": "a calculated one from the Alexandria database"}, "values": {"unscreened_plasma_energy_of_free_electrons_eV": 4.65, "least_unscreened_plasma_energy_over_polarisations_eV": 4.28, "polarisation_of_plasmon_and_onset": "along c", "lowest_plasmon_eV": 13.95, "interband_onset_eV": null, "reflectance_percent": {"450 nm": 48, "550 nm": 54, "633 nm": 49, "650 nm": 48}, "permittivity_at_633_nm": {"ε1": 6.8, "ε2": 20}, "interband_ε2": {"0.5 eV": 35, "0.75 eV": 31, "1 eV": 28, "1.25 eV": 19, "1.5 eV": 15, "2 eV": 20, "3 eV": 12, "5 eV": 11}, "colour_CIELAB": {"L*": 78, "a*": -5, "b*": 4, "C*": 6}, "sunlight_absorbed_by_an_opaque_piece_percent": 45, "daylight_through_a_10_nm_film_percent": 21, "width_of_hyperbolic_range_eV": 0.0, "absorption_of_a_small_sphere_in_water_um2_per_um3": {"400 to 700 nm": 14, "700 to 1350 nm": 7.3}, "mean_interband_ε2_from_800_to_2500_nm": 25}, "ground_state": {"method": "r²SCAN", "program": "dft", "energy_above_hull_meV_per_atom": 69, "magnetic_order": "none"}, "notes_on_the_results": {"notes": ["The free electrons' plasma energy is 4.65 eV (4.3 across c and 5.3 along c). The plasmon is given for light polarised along c, where the crystal conducts best. That polarisation's ε₁ first rises through zero at 1.47 eV, but with an ε₂ of 6.8 that is too damped to count as a plasmon. The lowest zero that is sharp, or has little loss, is the plasmon at 13.95 eV.", "Up to 8 eV, the mean ε₂ of the transitions between bands has a local peak of 23 at 2.2 eV. For light polarised along c, the ε₂ of the transitions between bands is already over 1 at 0.3 eV, the lowest energy that is looked at, so no onset is given. A clear window, in which it stays under 1 just above the plasmon, is looked for only where the plasmon lies under 5 eV.", "At 633 nm, by axis, ε is 4.8 + 23i across c and 11 + 13i along c. Depending on the polarisation, it reflects 53% across c and 42% along c, a contrast of 11 points.", "Between 0.5 and 5 eV, a small sphere of it in water absorbs with its most prominent peak at 1.41 eV, where its cross-section for each volume is 12 μm² per μm³ and ε is −2.5 + 7.1i for the polarisation that absorbs most. By 5 eV that cross-section has risen further, to 43. The sphere's plasmon needs ε₁ near −3.5 and a small ε₂.", "From 2.23 eV to 3.56 eV, ε₁ is negative for one polarisation and positive for another, and that is the widest of several such stretches. But to count as hyperbolic it has to be larger in size than ε₂ in both, and no such range is 0.05 eV wide. Within that stretch it comes nearest at 2.62 eV, where ε is −3.9 + 16i across c and 3.2 + 13i along c."]}, "run_times": {"this_property": ["r²SCAN single point with independent-particle optics (10 atoms, 450 k-points, 225-point k-mesh for the optics, 145 bands, k·p interpolation between the k-points): 2.1 min on 4 vCPUs (Intel Xeon)."]}}